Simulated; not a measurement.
{"formula": "Zn2TiO4", "space_group": "P4_322", "property": "vacancy", "of": {"defect": "Zn vacancy", "site": ["Zn", "4a", 0, 0.2432, 0], "charge": 0}, "method": {"name": "r²SCAN supercell, relaxed in a fixed cell", "program": "dft", "known_error": "In 25 pure metals the vacancy's energy was 0.3 eV from the measured one on average and up to 1.1 eV off, and five vacancies other than O's in compounds with a gap were 0.2 to 1.1 eV too low; no alloy or metallic compound was checked, and of magnetic compounds only two oxides, whose O vacancies were 0.3 and 0.9 eV too high."}, "notes": ["It is in a supercell of 112 atoms that repeats every 11.9 Å.", "In the compound the chemical potential of Zn is at most its element's, and wherever it is lower, the vacancy costs less by as much.", "Only the neutral defect was calculated, though in a crystal with a gap a charged one may cost less.", "An element's sites are numbered in the order in which the structure lists them.", "The remaining notes are on the crystal's structure and ground state.", "The gap in r²SCAN is typically 20 to 30% too narrow, by our tests."], "caution": "Some of these results are doubtful; see the notes after them.", "values": {"formation_energy_with_its_atom_put_in_its_element_eV": 5.35, "the_same_with_no_atom_moved_eV": 6.51, "element_as": "hcp Zn (space group P6_3/mmc)", "change_of_net_moment_muB": null}, "structure": {"cell": {"a": 5.999, "c": 8.38}, "sites": [["Zn", "4a", 0, 0.2432, 0], ["Zn", "4c", 0.2534, 0.2534, 0.625], ["Ti", "4b", 0.5, 0.2376, 0], ["O", "8d", 0.0244, 0.2646, 0.2503], ["O", "8d", 0.265, 0.4844, 0.0168]], "relaxed_in": "r²SCAN", "starting_structure": "a measured one from the Crystallography Open Database"}, "ground_state": {"method": "r²SCAN", "program": "dft", "energy_above_hull_meV_per_atom": 13, "magnetic_order": "none"}, "notes_on_the_results": {"notes": ["Of the sites that DFT relaxed, the cheapest is Zn1.", "Relaxing moves the nearest atoms: 6 O by 0.14 Å outwards on average.", "It has a moment of 1.14 μB. This cell's electrons don't divide between the spins in whole numbers, as a lone defect's would, so its moment is unsure. The crystal's gap in r²SCAN is 2.79 eV, and the vacancy leaves 2.0 holes in the valence band or near it. Electrons or holes crowd the band of so small a cell, and an estimate of that, 0.06 eV, has been taken off the energy.", "Many real oxides, nitrides and halides trap a hole on one or two anions beside a cation's vacancy, and a functional without exact exchange tends to spread it. So such a vacancy's empty levels may lie much deeper in the gap, and nothing here shows that it is a shallow acceptor.", "A learned potential (PET-OMat) gave DFT its first guesses. It also pushed the atoms around this vacancy to look for other minima, and the lowest that it reached in that way led DFT to a higher form. Eight further starting structures for DFT had a new bond between two of the vacancy's anions. Those gave no clearly lower form. Also relaxed: Zn1 from a pushed guess, 0.09 eV higher (its largest move is Zn's 1.63 Å and its shortest new contact is O–Zn at 2.03 Å); Zn1 from a starting structure with bonded anions, 0.49 eV higher (its largest move is O's 0.93 Å and its shortest new contact is O–O at 1.49 Å); Zn1 from a starting structure with bonded anions, 0.88 eV higher (its largest move is O's 1.38 Å and its shortest new contact is O–O at 1.47 Å); Zn2 from its first guess, 0.96 eV higher; Zn1 from a starting structure with bonded anions, 1.00 eV higher; Zn1 from a starting structure with bonded anions, 1.43 eV higher; Zn2 from a starting structure with bonded anions, 2.06 eV higher; Zn2 from a starting structure with bonded anions, 2.13 eV higher; Zn2 from a starting structure with bonded anions, 2.27 eV higher; Zn2 from a starting structure with bonded anions, 2.74 eV higher."]}, "run_times": {"this_property": ["The learned potential PET-OMat, relaxations of a supercell with a vacancy (111 atoms, 2 defect positions): 88 s on 16 vCPUs (AMD EPYC).", "r²SCAN relaxation in a fixed cell, 14 runs (2×2×2 k-mesh): from 44 s (112 atoms, 6 steps) to 3.1 min (111 atoms, spin-polarised, 6 steps) on 16 vCPUs (AMD EPYC), summing to 24 min.", "r²SCAN single point, 28 runs (111 atoms): from 27 s (2×2×2 k-mesh) to 2.2 min (2×2×2 k-mesh, spin-polarised) on 16 vCPUs (AMD EPYC), summing to 36 min.", "r²SCAN single point, 2 runs (28 atoms): 10 s (32 k-points) and 14 s (64 k-points) on 4 vCPUs (AMD EPYC).", "Together these used 16 vCPU-hours.", "Its runs, timed or not, include those on the perfect crystal, but not any shared ones behind its element's energy."]}}